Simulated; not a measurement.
{"formula": "Pd2Cu6Ge", "space_group": "C2/m", "property": "Bader charges", "method": {"name": "r²SCAN, with Bader's analysis of the density", "program": "our DFT code", "known_error": "In our tests on over 100 crystals, our DFT code's and VASP's mean charges of an element differed by 0.01 e in the median, and by about 0.3 e at most, in perchlorates, where our DFT code's match a calculation with all the electrons."}, "notes": ["A Bader charge is not an oxidation state: in a salt it's usually smaller, and in an alloy it also counts how the atoms share the space.", "Our own script averages the atoms' charges, and gives any maximum of the density on a bond between two like atoms of a non-metal or metalloid to those atoms.", "Electrons between the atoms, as in an electride, count as an atom's unless the density has a maximum there."], "values": {"mean_charges_e": {"Pd": -0.27, "Cu": 0.05, "Ge": 0.25}, "mean_basin_volumes_Å3": {"Pd": 16.3, "Cu": 11.7, "Ge": 14.0}}, "structure": {"cell": {"a": 7.446, "b": 4.927, "c": 6.512, "beta": 101.67}, "sites": [["Pd", "4i", 0.3163, 0, 0.9262], ["Cu", "4i", 0.2492, 0, 0.4987], ["Cu", "8j", 0.0327, 0.2553, 0.6898], ["Ge", "2a", 0, 0, 0]], "relaxed_in": "r²SCAN", "starting_structure": "a calculated one from the Alexandria database"}, "ground_state": {"method": "r²SCAN", "program": "our DFT code", "energy_above_hull_meV_per_atom": 104, "magnetic_order": "none"}, "run_times": {"this_property": ["Our DFT code, r²SCAN single point with Bader charges (9 atoms, 726 k-points): 10 s on 16 vCPUs (AMD EPYC)."]}}